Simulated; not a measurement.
{"formula": "Mg2Rh3Ge2", "space_group": "R3m", "property": "orbital make-up of the electronic states", "method": {"name": "r²SCAN, with Löwdin's projections of the states", "program": "our DFT code", "known_error": "In our tests on 61 crystals, our DFT code and VASP agreed within 0.05 eV on a centre and 1 point on a share nine times in ten, but another choice of orbitals often changes a share by 10 to 60% of itself, and typically moves a centre by 0.1 eV, or by 0.3 for an early metal's d and 0.7 for a metal's p."}, "notes": ["Our DFT code projects the states on free atoms' orbitals, made orthogonal by Löwdin's method, and our own script averages over energy, so counts and shares are approximate.", "A shell's centre is the mean energy of the middle 80% of its filled states, over all its element's atoms, and its marks are the means around their 10% and 90% points. Its count includes its share of the bonds, so a formally empty shell has one too.", "Energies are from the Fermi level, and states are counted down to −12 eV, or −17 for Ge 4s and Ge 4p. A shell may have gaps between its marks, so its centre is a mean and needn't be a level. Weight in a distant band can pull a mark far out, and the centre too.", "Densities of states are of both spins, and are converged to about 5%, except beside narrow peaks and in dips. Those at the Fermi level are averaged over about 0.1 eV, so beside a steep edge they take in its tail.", "The rest of the states lies in shells that aren't named, such as most elements' outer s, or in no orbital, as between the atoms. Most metals' empty p shells aren't projected on, so their neighbours' counts and shares take in part of that weight."], "values": {"filled_shells": {"Rh 4d": {"electrons_per_atom": 8.6, "centre_eV": -2.54, "lower_mark_eV": -4.6, "upper_mark_eV": -1.0}, "Ge 4s": {"electrons_per_atom": 1.5, "centre_eV": -9.23, "lower_mark_eV": -10.3, "upper_mark_eV": -4.5}, "Ge 4p": {"electrons_per_atom": 3.1, "centre_eV": -3.68, "lower_mark_eV": -5.6, "upper_mark_eV": -0.8}}, "states_at_the_fermi_level_per_eV_per_atom": 0.54, "mean_states_per_eV_per_atom_in_ranges_from_the_fermi_level": {"−1.5 to 0 eV": 0.77, "−0.3 to 0 eV": 0.54, "0 to 0.3 eV": 0.41, "0 to 1.5 eV": 0.28}, "shares_at_the_fermi_level_percent": {"Rh 4d": 54, "Ge 4p": 29, "Ge 4s": 3, "the rest": 14}, "states_at_the_fermi_level_per_eV_per_atom_of_its_element": {"Rh 4d": 0.68, "Ge 4s": 0.063, "Ge 4p": 0.55}}, "structure": {"cell": {"a": 4.264, "c": 20.566}, "sites": [["Mg", "3a", 0, 0, 0], ["Mg", "3a", 0, 0, 0.481], ["Rh", "3a", 0, 0, 0.1234], ["Rh", "3a", 0, 0, 0.6125], ["Rh", "3a", 0, 0, 0.87], ["Ge", "3a", 0, 0, 0.2467], ["Ge", "3a", 0, 0, 0.7418]], "relaxed_in": "r²SCAN", "starting_structure": "a calculated one from the Open Quantum Materials Database"}, "ground_state": {"method": "r²SCAN", "program": "our DFT code", "energy_above_hull_meV_per_atom": 59, "magnetic_order": "none"}, "notes_on_the_results": {"notes": ["Within 1.5 eV of the Fermi level the density of states, per eV and atom and averaged over about 0.1 eV, is highest (1.42) at −1.45 eV. It stays above half of that from −2.83 to −0.98 eV, which reaches beyond those 1.5 eV. Within 1.5 eV of the Fermi level it is lowest (0.16) at +1.15 eV."]}, "run_times": {"this_property": ["Our DFT code, r²SCAN single point with density of states (7 atoms, 10×10×10 k-mesh, 18×18×18 k-mesh for the density of states): 37 s on 16 vCPUs (AMD EPYC)."]}}